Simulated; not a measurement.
{"formula": "HgB12H12", "space_group": "C2/c", "property": "refractive index and optical absorption", "method": {"name": "r²SCAN by independent particles, moved to HSE06's gap, without excitons, local fields, phonons or spin–orbit coupling", "program": "dft", "known_error": "In our tests on 54 crystals with direct gaps over 1.2 eV, it missed the refractive index measured below the gap by 3% on average, while Abbe numbers were about a quarter too high, and absorption near the edge was often only half the measured."}, "notes": ["Local fields would lower the index and the absorption most for light polarised perpendicular to its layers. In our tests on four layered semiconductors, that index less the one within the layers was 0.2 to 0.6 too high, so a large birefringence may be half the real one, and a small one many times too small or of the wrong sign. If p, d or f levels of Hg form a band edge, spin–orbit coupling mixes them, which can brighten a weak or forbidden transition, though not one that parity forbids, and can shrink the spread between polarisations.", "The onsets share the error of HSE06's gap. In our tests on 150 semiconductors to which it gave 1 to 4 eV, HSE06 missed the measured gap by 0.3 eV on average, and was up to about 1 eV too narrow in ionic ones.", "The remaining notes are on the crystal's structure and ground state.", "The gap in r²SCAN is typically 20 to 30% too narrow, by our tests."], "caution": "The crystal's structure or ground state is in some doubt; see the notes after the results.", "structure": {"cell": {"a": 6.583, "b": 12.75, "c": 11.875, "beta": 99.55}, "sites": [["Hg", "4e", 0, 0.1376, 0.25], ["B", "8f", -0.0005, 0.1594, 0.8935], ["B", "8f", 0.0713, 0.0479, 0.8207], ["B", "8f", 0.073, 0.2727, 0.8213], ["B", "8f", 0.1841, 0.2273, 0.7052], ["B", "8f", 0.1914, 0.0898, 0.7036], ["B", "8f", 0.2355, 0.159, 0.8358], ["H", "8f", -0.0008, 0.1596, -0.0066], ["H", "8f", 0.1021, 0.3412, 0.1035], ["H", "8f", 0.1217, 0.3519, 0.8716], ["H", "8f", 0.1318, 0.0265, 0.3821], ["H", "8f", 0.1775, 0.4598, 0.329], ["H", "8f", 0.1873, 0.2292, 0.3462]], "relaxed_in": "r²SCAN", "starting_structure": "a guess, made by putting other elements into another crystal's structure, and relaxing or resizing it with learned potentials"}, "values": {"refractive_index_at_long_wavelengths": 1.93, "electronic_permittivity": 3.72, "refractive_index_at_589_nm": 1.99, "refractive_index_at_589_nm_by_polarisation": {"at 3° from c": 1.83, "nearly perpendicular to the bc plane": 2.0, "along b": 2.14}, "birefringence_at_long_wavelengths": 0.243, "birefringence_at_589_nm": 0.303, "abbe_number": 19, "onset_of_direct_absorption_at_1_per_μm_eV": 3.61, "onset_above_band_gap_eV": 0.04, "onset_of_direct_absorption_at_10_per_μm_eV": 4.05, "direct_absorption_at_589_nm_per_μm": 0, "efficiency_of_an_ideal_solar_cell_0.5_μm_thick_by_direct_absorption_percent": 0.9}, "ground_state": {"method": "r²SCAN", "program": "dft", "energy_above_hull_meV_per_atom": 7, "magnetic_order": "none"}, "notes_on_the_results": {"notes": ["Every transition is moved up by 0.87 eV, which makes the least direct gap 3.56 eV, as in HSE06. That is also its band gap.", "The transition across r²SCAN's least direct gap, at Γ, is weak: its Kane energy 2|p|²/m is 0.25 eV, as a mean over polarisations. The first transition at that point whose mean Kane energy is 1 eV or more lies 0.70 eV higher.", "Some polarisation reaches 1 per μm at 3.57 eV, and at 4.10 eV all of them do, a spread of 0.53 eV. The first polarisation lies at 4° from a and the last nearly perpendicular to the ab plane, 82° apart.", "Up to 11 eV, the mean ε₂, smoothed by 0.1 eV, has peaks of 4.4 at 4.5 eV, 4.1 at 7.3 eV, 7.7 at 8.8 eV and 4.4 at 10.3 eV.", "The remaining notes are on the crystal's structure and ground state.", "The crystal's relaxation moved far from the starting structure.", "Another structure of this formula, one built by analogy with a form of CaB₁₂H₁₂, in space group P-1, lies 5 meV per atom below the crystal."]}, "run_times": {"this_property": ["HSE06 single point with band energies (50 atoms, 24 k-points, bands at 3 k-points): 31 s on 32 vCPUs (Intel Xeon).", "r²SCAN single point with independent-particle optics (50 atoms, 40 k-points, 20-point k-mesh for the optics, 188 bands, k·p interpolation between the k-points): 65 s on 16 vCPUs (Intel Xeon).", "r²SCAN single point with independent-particle optics (50 atoms, 40 k-points, 1 k-point for the optics, 70 empty bands): 22 s on 16 vCPUs (Intel Xeon).", "Together these used 40 vCPU-minutes."]}}